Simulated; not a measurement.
{"formula": "SnS2", "space_group": "P-3m1", "property": "point defect", "of": {"defect": "Er on Sn's site"}, "method": {"name": "HSE06 supercell at one k-point, with the atoms held where r²SCAN+rVV10 left them after a search in PBEsol, and corrected for its size, with the 4f electrons of Er held in the core, as many as Er³⁺ has", "program": "VASP 6.6.1, with our DFT code for the band gap and the permittivities, and pydefect 0.10.1 for the correction", "known_error": "This sort of defect wasn't checked systematically, but donors' levels deeper than 0.1 eV were 0.3 eV from measured ones on average, and anion vacancies' 0.5 eV; any level at which the 4f shell of Er gains or loses an electron is missing, and so is any charge that needs one."}, "notes": ["Charges from +1 to −1 were calculated, in a supercell of 54 atoms whose images lie 11.0 Å apart. There, at one mean-value k-point, away from Γ, VASP relaxed eight defect structures with PBEsol, and then, with r²SCAN+rVV10, the best at each charge that the defect held. A relaxation stops, often at its first step in the second functional, once it is predicted to gain under 4 meV more in the first or 8 meV in the second, and that gain is counted. One that runs out of steps may have up to 50 meV left. The size correction (after Kumagai and Oba) uses a static permittivity of 5.6 to 17.0 by axis.", "VASP then ran HSE06 on four of the defect's structures and on the perfect cell, with the atoms held. Those are the states that were stable in r²SCAN or might become so, and the hybrid hasn't tested any other charge. The valence-band top is the perfect cell's highest level, moved by r²SCAN's step from its k-point to the true top, and the gap of 2.3 eV is HSE06's by our DFT code. These values leave out spin–orbit coupling, which hardly changes the ground state's gap.", "The 4f electrons of Er are held in the core, so any band edge, level or trapping that they would bring is left out.", "This Er has no valence electron left to give once the defect's charge is −1, so at +1 the further holes are on the host's atoms, some of which may have formed a new bond. Only the nearest neighbours are listed, so longer bonds may be left out.", "The remaining notes are on the crystal's structure and ground state.", "The gap in r²SCAN+rVV10 is typically 20 to 30% too narrow, by our tests."], "structure": {"cell": {"a": 3.661, "c": 5.965}, "sites": [["Sn", "1a", 0, 0, 0], ["S", "2d", "1/3", "2/3", 0.2455]], "relaxed_in": "r²SCAN+rVV10", "starting_structure": "a measured one from the Crystallography Open Database"}, "values": {"host_band_gap_eV": 2.32, "stable_charges": [1, -1], "further_charges_may_be_stable": true, "transition_levels": [{"charges": "+1/-1", "above_valence_band_eV": 0.39, "below_conduction_band_eV": 1.93}]}, "ground_state": {"method": "r²SCAN+rVV10", "program": "our DFT code", "energy_above_hull_meV_per_atom": 0, "magnetic_order": "none"}, "notes_on_the_results": {"notes": ["As the Fermi level rises through the gap, the defect's charge goes from +1 to −1. (+1/−1) lies 0.39 eV above the valence-band top and 1.93 eV below the conduction-band bottom. It takes more than one electron at once, but there the charge 0 lies 0.07 eV higher, so near that a negative U isn't shown.", "Counting from the valence-band top, the study from r²SCAN+rVV10's energies, in the same gap, has (+1/0) at 0.03 eV; (0/−1) at 0.55 eV.", "At a charge of −1, it has 6 S at 2.69 Å, where Sn had 6 S at 2.57 Å. At a charge of +1, it has 6 S at 2.53 to 2.73 Å, where Sn had 6 S at 2.57 Å, and lies 0.4 Å off the site, and 2 S atoms have moved 0.7 Å off their sites."]}, "run_times": {"this_property": ["Our DFT code, r²SCAN single point, 2 runs (3 atoms): 3 s (196 k-points) and 4 s (700 k-points) on 4 vCPUs.", "Our DFT code, r²SCAN single point with band energies, 4 runs (3 atoms): from 3 s (196 k-points, bands at 32 k-points) to 7 s (288 k-points, bands at 4 k-points) on 4 vCPUs, summing to 18 s.", "Our DFT code, HSE06 single point with band energies (3 atoms, 196 k-points, bands at 3 k-points): 13 s on 16 vCPUs (AMD EPYC).", "Our DFT code, r²SCAN DFPT Γ-point phonons, permittivity and Born charges with their ground state (3 atoms, 243 k-points, further k-points of its own for the field's response): 20 s on 4 vCPUs (AMD EPYC).", "pydefect, finite-size charge corrections, 13 runs: 2 to 6 s each on 4 vCPUs, summing to 41 s.", "Its runs, timed or not, include those on the perfect crystal, and the semilocal search for the defect's structures."]}}